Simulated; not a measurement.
{"formula": "La2MgZrO6", "space_group": "P2_1/c", "property": "band gap under pressure", "method": {"name": "r²SCAN, from cells of slightly less and more volume with the shape and atoms relaxed, at 0 K", "program": "dft", "known_error": "In our tests of r²SCAN on nine mostly stiff crystals without moments, the gap's dE/d ln V was on average 1.0 eV from the measured one and its dE/dP 7 meV per GPa, though a soft crystal's error per GPa can be many times that."}, "notes": ["The remaining notes are on the crystal's structure and ground state.", "The gap in r²SCAN is typically 20 to 30% too narrow, by our tests."], "caution": "Some of these results are doubtful; see the notes after them.", "structure": {"cell": {"a": 5.671, "b": 5.784, "c": 9.856, "beta": 124.85}, "sites": [["La", "4e", 0.2377, 0.0435, 0.7488], ["Mg", "2a", 0, 0, 0], ["Zr", "2d", 0.5, 0, 0.5], ["O", "4e", 0.1548, 0.2035, 0.4498], ["O", "4e", 0.2432, 0.7061, 0.4471], ["O", "4e", 0.348, 0.0315, 0.2507]], "relaxed_in": "r²SCAN", "starting_structure": "a calculated one from the Alexandria database"}, "values": {"gap_slope_with_pressure_meV_per_GPa": 6.5, "gap_slope_with_log_volume_eV": -0.96, "least_direct_gap_slope_with_log_volume_eV": -0.85, "hydrostatic_bulk_modulus_GPa": 148}, "ground_state": {"method": "r²SCAN", "program": "dft", "energy_above_hull_meV_per_atom": 4, "band_gap_eV": 4.79, "magnetic_order": "none"}, "notes_on_the_results": {"notes": ["With 2% less and more volume (steps of 0.02 in ln V), and the shape and atoms relaxed, the pressure changes by +3.09 and −2.83 GPa, which is a bulk modulus of 148 GPa. Each 1% of volume changes a by 0.26%, b by 0.38% and c by 0.32%, and the angles too.", "The r²SCAN gap changes by +18 meV when squeezed and by −20 meV when stretched, so dE/d ln V is −0.96 eV and dE/dP is 6.5 meV per GPa.", "The least direct gap changes by +17 meV when squeezed and by −17 meV when stretched, so its dE/d ln V is −0.85 eV and its dE/dP is 5.7 meV per GPa.", "A slope of under 1 eV in the volume is within the method's error, so even its sign is unsure."]}, "run_times": {"this_property": ["r²SCAN relaxation in a fixed cell, 9 runs (20 atoms, 150 k-points): from 15 s (3 steps) to 26 s (4 steps) on 16 vCPUs (AMD EPYC), summing to 3.1 min.", "r²SCAN single point with band energies, 3 runs (20 atoms, 36 k-points, bands at 59 k-points): 9 to 10 s each on 16 vCPUs (AMD EPYC), summing to 28 s.", "Together these used 57 vCPU-minutes."]}}